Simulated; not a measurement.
{"formula": "ThCl4", "space_group": "I4_1/amd", "property": "point defect", "of": {"defect": "Cl vacancy"}, "method": {"name": "HSE06 supercell at one k-point, with the atoms held where r²SCAN+rVV10 left them after a search in PBEsol, and corrected for its size", "program": "VASP 6.6.1, with our DFT code for the band gap and the permittivities, and pydefect 0.10.1 for the correction", "known_error": "Seven anion vacancies' levels were 0.5 eV from measured ones on average."}, "notes": ["Charges from +1 to −1 were calculated, in a supercell of 50 atoms whose images lie 11.3 Å apart. There, at one mean-value k-point, away from Γ, VASP relaxed seven defect structures with PBEsol, and then, with r²SCAN+rVV10, the best at each charge that the defect held. A relaxation stops, often at its first step in the second functional, once it is predicted to gain under 4 meV more in the first or 8 meV in the second, and that gain is counted. One that runs out of steps may have up to 50 meV left. The size correction (after Kumagai and Oba) uses a static permittivity of 6.5 to 11.2 by axis.", "Only the nearest neighbours are listed, so longer bonds may be left out.", "The remaining notes are on the crystal's structure and ground state.", "A real form can lie above another if it is made at high pressure or temperature. DFT can also misrank two forms, as r²SCAN puts rutile above anatase, and hcp Co above bcc.", "The gap of a halide in r²SCAN+rVV10 is typically 25 to 35% too narrow, by our tests.", "With spin–orbit coupling a gap in r²SCAN+rVV10 is usually too narrow, so it needn't be nearer the real one than the gap without."], "caution": "Some of these results are doubtful; see the notes after them.", "structure": {"origin_choice": 2, "cell": {"a": 8.508, "c": 7.46}, "sites": [["Th", "4a", 0, 0.75, 0.125], ["Cl", "16h", 0, 0.0629, 0.2024]], "relaxed_in": "r²SCAN+rVV10", "starting_structure": "a measured one from the Crystallography Open Database"}, "values": {"host_band_gap_eV": 5.32, "stable_charges": [1, 0], "further_charges_may_be_stable": true, "transition_levels": [{"charges": "+1/0", "above_valence_band_eV": null, "below_conduction_band_eV": null}]}, "ground_state": {"method": "r²SCAN+rVV10", "program": "our DFT code", "energy_above_hull_meV_per_atom": 14, "magnetic_order": "none"}, "notes_on_the_results": {"notes": ["VASP then ran HSE06 on three of the defect's structures and on the perfect cell, with the atoms held. Those are the states that were stable in r²SCAN or might become so, and the hybrid hasn't tested any other charge. The valence-band top is the perfect cell's highest level, moved by r²SCAN's step from its k-point to the true top, and the gap of 5.3 eV is HSE06's by our DFT code. These values leave out spin–orbit coupling, which narrows the ground state's gap by 0.13 eV.", "As the Fermi level rises through the gap, the defect's charge goes from +1 to 0. (+1/0) isn't settled: at a charge of 0, the study in r²SCAN, with self-interaction taken out, traps its electron, and the hybrid binds it less than that study does, and by under 0.6 eV if at all, on a structure from that study. It isn't known whether the defect can turn negative.", "Counting from the valence-band top, the study from r²SCAN+rVV10's energies, in the same gap, has (+1/0) at 4.09 eV. That study's energy at a charge of 0 isn't plain r²SCAN's, whose self-interaction tends to spread a carrier. The trapped electron's energy is taken from its orbital, as calculated in the same structure without that carrier.", "At a charge of +1, one Cl atom nearby moves 1.0 Å, to lie between two empty sites, and then has 2 Th at 2.74 to 2.77 Å.", "With self-interaction taken out, the study in r²SCAN traps an electron 1.23 eV from the conduction-band bottom, at a charge of 0. Methods can differ by half an eV or more on such a carrier, even on one structure.", "Much of the conduction-band bottom lies on Th, whose 5f levels r²SCAN+rVV10 misplaces, so the defect's levels are less sure than usual.", "These further numbers aren't settled. A state at a charge of 0 isn't counted, since a carrier is bound less than in r²SCAN with its self-interaction taken out. If it is counted, then by HSE06's own states, at +1 and 0, (+1/0) lies 0.51 eV below the conduction-band bottom.", "No starting structure put a second electron into the first one's distortion, so a state with two may lie lower than any here, which would deepen its level or add one.", "HSE06 often makes so wide a gap too narrow, by a few tenths of an eV or, in the widest, by over 2 eV, so levels may lie further from one edge or both than is given, and one just inside the true gap may be missed.", "The remaining notes are on the crystal's structure and ground state.", "The crystal lies 14 meV per atom above another structure of this formula, one from the Materials Project in space group I4_1/a."]}, "run_times": {"this_property": ["Our DFT code, r²SCAN single point, 2 runs (10 atoms): 5 s (32 k-points) and 11 s (144 k-points) on 4 vCPUs (AMD EPYC).", "Our DFT code, r²SCAN single point with band energies, 3 runs (10 atoms, 32 k-points): from 6 s (bands at 17 k-points) to 11 s (bands at 18 k-points) on 4 vCPUs (AMD EPYC), summing to 25 s.", "Our DFT code, HSE06 single point with band energies, 2 runs (10 atoms, 3×3×3 k-mesh): 25 s (bands at 1 k-point) and 33 s (bands at 2 k-points) on 16 vCPUs (AMD EPYC).", "Our DFT code, r²SCAN single point with band energies (10 atoms, 4×4×4 k-mesh, bands at 4 k-points): 8 s on 4 vCPUs (AMD EPYC).", "Our DFT code, r²SCAN DFPT Γ-point phonons, permittivity and Born charges with their ground state (10 atoms, 32 k-points, further k-points of its own for the field's response): 18 s on 16 vCPUs (AMD EPYC).", "pydefect, finite-size charge corrections, 14 runs: 2 to 4 s each on 4 vCPUs, summing to 37 s.", "Its runs, timed or not, include those on the perfect crystal, and the semilocal search for the defect's structures."]}}